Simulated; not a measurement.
{"title": "Diffusion of C through RuTi, as an interstitial", "series": ["C in intermetallic compounds, between the sites", "Light impurities in RuTi, between the sites"], "method": "Plane-wave PAW DFT in VASP 6.6.1, in a neutral periodic cell of the ideal crystal, of fixed size, with no spin–orbit coupling. The supercells have no spin, though PBEsol tested the guest's main structures for a moment. The learned potentials PET-OMat-S 1.0 and PET-MAD-S 1.6 proposed structures and shaped the optimiser's steps, and give none of the values. r²SCAN relaxed them with quicker settings: a coarse 2×2×2 k-mesh, a smearing of 0.2 eV, a cutoff of 400 eV, and softer PAW datasets, some with fewer semicore shells. Those also gave the guest's force constants, by central differences with the host held still. Its final energies are single points at 500 eV, with the recommended or harder datasets, on a 5×5×5 mesh in the coarse mesh's density (Harris's energy), extrapolated from a smearing of 0.1 eV to none. For those each structure was given any symmetry that it had within 0.1 Å, and stretched to those datasets' lattice, which was relaxed at 800 eV. r²SCAN+rVV10, PBEsol and RPBE gave single points at those structures on the coarse mesh, stretched to each one's own lattice (for r²SCAN+rVV10 only to first order, by the pressure), and take r²SCAN's correction for the mesh and its force constants. Each relaxed its own gases and elements.", "search": "Between them the potentials found 8 forms and tried 49 paths. r²SCAN's runs on those that could matter numbered 4 for single points, 1 for relaxations and 1 for searches for saddles. Each new saddle that converged was followed down to its ends. Twenty random cases were searched again, harder and from another seed but with the same potentials. They gave no path that was over 0.02 eV (1%) lower. The guest may push out a host atom that stays near, but the crystal has no other defect. In a real film, grain boundaries are often much faster than the lattice.", "definitions": "A migration barrier is the highest saddle of the lowest path found on which the guest can travel without end in those directions, over its lowest form. Directions are on the conventional cell's three axes. The diffusivity is a lone interstitial's, from harmonic transition-state theory for each hop found, summed over the crystal's network of them. It counts only the guest's own vibrations, and leaves out the host's, tunnelling, recrossing, expansion, melting and changes of phase. The theory fails where a barrier is under a few kT, and an error of 0.1 eV is 0.75 decades at 400 °C. The activation energy and D₀ are those of the tangent to ln D against 1/kT. The permeability is the interstitials' steady flux times a film's thickness, with 1 bar of each named gas on one side and no guest on the other. It assumes a dilute solution, surfaces in equilibrium with the gases, and that no compound of the guest forms, so under a reactive gas it's only a coefficient, to be scaled down to the guest's real activity. A relaxation volume is the defect's swelling of the crystal at a fixed shape: the rise in the cell's pressure times its volume, over the bulk modulus for an even scaling of the perfect crystal. A free crystal's can differ much where the crystal is anisotropic or its atoms shift under pressure, and a small one even in sign. The strain energy is roughly what the even swelling would release, and hasn't been taken off.", "known_errors": "The main method was set against measurements of B, C, N or O in compounds: 1 of its activation energies was off by 8% (0.17 eV too high). That had too few cases for a verdict. Any other quantity here is unchecked. In tests, a still finer mesh moved barriers by up to 0.04 eV (3%) in eight cases, harder datasets at 600 eV by up to 0.01 eV (1%) in six, and a self-consistent density by as much in five. The fine mesh's own correction can be 0.2 eV (about 10%), so the path that the coarse one chose may not be quite the lowest. The cell's size wasn't tested. Relaxation volumes come from the coarse mesh, and were up to 12% off for five interstitials, and probably about 20% for copper's vacancy, though one doubtful test gave 50%. A hop that seemed to lie well under the highest had only one single point, which can miss its top.", "host": {"name": "RuTi", "structure": "CsCl type", "space_group": "Pm-3m (221)", "r²SCAN lattice constants, Å": [3.072, 3.072, 3.072], "r²SCAN bulk modulus, under a uniform stretch with no relaxation, GPa": 229, "supercell": "108 sites, about 13 Å or more from their images", "formation energy, eV per atom": {"r²SCAN": -0.85, "r²SCAN+rVV10": -0.85, "PBEsol": -0.75, "RPBE": -0.74}, "r²SCAN mean Bader charges, e": {"Ru": -1.43, "Ti": 1.43}}, "traps": "In r²SCAN, the Ru vacancy binds this guest by 0.99 eV. In r²SCAN, the Ti vacancy binds this guest by 0.39 eV. Such traps lower the effective diffusivity, but not the steady permeation by interstitials.", "values": {"migration barrier in all three dimensions, eV": {"static": {"r²SCAN": 1.82, "r²SCAN+rVV10": 1.82, "PBEsol": 1.78, "RPBE": 1.72}, "with zero-point energies": {"r²SCAN": 1.78, "r²SCAN+rVV10": 1.78, "PBEsol": 1.75, "RPBE": 1.68}}, "agreement": "r²SCAN, r²SCAN+rVV10, PBEsol and RPBE put the lowest static barrier from 1.72 to 1.82 eV, a spread of 5% of r²SCAN's value.", "diffusivity": {"log₁₀ D, with D in m²/s": {"100 °C": {"r²SCAN": -30.8, "r²SCAN+rVV10": -30.8, "PBEsol": -30.4, "RPBE": -29.4}, "400 °C": {"r²SCAN": -19.9, "r²SCAN+rVV10": -19.9, "PBEsol": -19.7, "RPBE": -19.2}, "800 °C": {"r²SCAN": -14.9, "r²SCAN+rVV10": -14.9, "PBEsol": -14.7, "RPBE": -14.4}}, "activation energy at 400 °C, eV": {"r²SCAN": 1.81, "r²SCAN+rVV10": 1.81, "PBEsol": 1.78, "RPBE": 1.71}, "log₁₀ D₀ at 400 °C, with D₀ in m²/s": {"r²SCAN": -6.4, "r²SCAN+rVV10": -6.4, "PBEsol": -6.4, "RPBE": -6.4}}, "log₁₀ of the permeability, in atoms m⁻¹ s⁻¹": {"under CH₄ and H₂": {"100 °C": {"r²SCAN": -29.1, "r²SCAN+rVV10": -28.4, "PBEsol": -28.2, "RPBE": -26.9}, "400 °C": {"r²SCAN": -3.8, "r²SCAN+rVV10": -3.3, "PBEsol": -3.2, "RPBE": -2.5}, "800 °C": {"r²SCAN": 8.3, "r²SCAN+rVV10": 8.5, "PBEsol": 8.6, "RPBE": 9.0}}}}, "the lowest form, in r²SCAN": {"form": "The guest lies 1.53 Å from the nearest site, which is one of Ru.", "guest's nearest atoms' distances, Å": {"Ru": [1.91, 1.91], "Ti": [2.12, 2.12, 2.12, 2.12]}, "guest's Bader charge, e": -1.48, "guest's Bader volume, Å³": 9.3, "quanta of the guest's vibrations, meV": [59, 59, 116], "relaxation volume, Å³": 10.1, "strain energy of the fixed cell, eV": 0.05, "atoms around the guest (x y z from it, Å)": "Ru 0.00 -1.91 0.00; Ru 0.00 1.91 0.00; Ti -1.50 0.00 1.50; Ti 1.50 0.00 -1.50; Ti -1.50 0.00 -1.50; Ti 1.50 0.00 1.50; Ru -3.07 1.57 0.00; Ru 0.00 1.57 3.07; Ru -3.07 -1.57 0.00; Ru 0.00 -1.57 3.07; Ru 0.00 1.57 -3.07; Ru 3.07 1.57 0.00; Ru 0.00 -1.57 -3.07; Ru 3.07 -1.57 0.00"}, "the highest saddle for travel in all three dimensions, in r²SCAN": {"on a hop in which": "the guest moves 1.53 Å", "form": "The guest lies 1.62 Å from the nearest site, which is one of Ti.", "guest's nearest atoms' distances, Å": {"Ti": [1.94, 1.94], "Ru": [1.99, 1.99]}, "guest's Bader charge, e": -1.22, "guest's Bader volume, Å³": 9.2, "quanta of the guest's vibrations across the path, meV": [75, 93], "relaxation volume, Å³": 10.5, "strain energy of the fixed cell, eV": 0.05, "atoms around the guest (x y z from it, Å)": "Ti 0.54 0.00 -1.86; Ti 0.54 0.00 1.86; Ru -0.96 -1.74 0.00; Ru -0.96 1.74 0.00; Ru 2.01 1.53 0.00; Ru 2.01 -1.53 0.00; Ti -2.49 0.00 1.52; Ti -2.49 0.00 -1.52"}, "path": {"about": "These hops can be repeated without end, with any steps between forms that differ by under 0.35 Å, which are taken to have no barrier and aren't listed. Energies here are r²SCAN's with the quicker settings, which can be 0.1 eV or more off, over form A, which is the lowest. A form with no energy wasn't fully relaxed in DFT, and its shape may be a learned potential's.", "forms": {"A": {"energy, eV": 0.0, "form": "The guest lies 1.53 Å from the nearest site, which is one of Ru.", "guest's nearest atoms' distances, Å": {"Ru": [1.91, 1.91], "Ti": [2.12, 2.12, 2.12, 2.12]}}, "B": {"energy, eV": null, "form": "The guest lies 1.53 Å from the nearest site, which is one of Ti.", "guest's nearest atoms' distances, Å": {"Ti": [1.93, 1.93], "Ru": [2.12, 2.12, 2.12, 2.12]}}}, "hops": [{"from": "A", "to": "B", "in which": "the guest moves 1.53 Å", "top, eV": 1.74}, {"from": "B", "to": "A", "in which": "the guest moves 1.53 Å", "top, eV": 1.74}]}, "run_times": ["a perfect crystal, relaxed in r²SCAN in VASP, 5 runs (2 atoms): 64 to 251 s each on 32 vCPUs (AMD EPYC).", "a perfect crystal, relaxed in PBEsol in VASP, 4 runs (2 atoms): 33 to 151 s each on 32 vCPUs (AMD EPYC, Intel Xeon).", "a perfect crystal, relaxed in RPBE in VASP, 4 runs (2 atoms): 35 to 138 s each on 32 vCPUs (AMD EPYC, Intel Xeon).", "a perfect crystal, relaxed in r²SCAN+rVV10 in VASP, 4 runs (2 atoms): 68 to 262 s each on 32 vCPUs (AMD EPYC, Intel Xeon).", "a reference gas, relaxed in r²SCAN in VASP, with its vibrations, 2 runs (2 to 5 atoms): 197 to 443 s each on 16 vCPUs (AMD EPYC).", "a reference gas, relaxed in PBEsol in VASP, with its vibrations, 2 runs (2 to 5 atoms): 195 to 223 s each on 16 vCPUs (AMD EPYC).", "a reference gas, relaxed in RPBE in VASP, with its vibrations, 2 runs (2 to 5 atoms): 90 to 269 s each on 16 vCPUs (AMD EPYC, Intel Xeon).", "a reference gas, relaxed in r²SCAN+rVV10 in VASP, with its vibrations, 2 runs (2 to 5 atoms): 550 to 2,214 s each on 16 vCPUs (AMD EPYC).", "single points in r²SCAN and r²SCAN+rVV10 in VASP, with Bader charges by critic2, and r²SCAN's levels on the fine mesh, 3 runs (108 to 109 atoms): 6,029 to 9,261 s each on 32 vCPUs (AMD EPYC, Intel Xeon).", "a PBEsol single point in VASP, on the coarse mesh, 3 runs (108 to 109 atoms): 1,293 to 1,566 s each on 16 vCPUs (AMD EPYC, Intel Xeon).", "a RPBE single point in VASP, on the coarse mesh, 3 runs (108 to 109 atoms): 997 to 1,397 s each on 16 vCPUs (AMD EPYC).", "a search for forms and paths with the learned potential PET-OMat-S 1.0, which only proposes structures (109 atoms): 584 s on 8 vCPUs (AMD EPYC).", "a search for forms and paths with the learned potential PET-MAD-S 1.6, which only proposes structures (109 atoms): 525 s on 8 vCPUs (AMD EPYC).", "the choice of the next runs, with any further paths from the learned potential PET-OMat-S 1.0, 3 runs: 2 to 3 s each on 4 vCPUs (AMD EPYC, Intel Xeon).", "a r²SCAN single point in VASP, to screen a proposed structure, 4 runs (109 atoms): 882 to 1,372 s each on 16 vCPUs (AMD EPYC).", "a r²SCAN relaxation in VASP, with the guest's force constants (109 atoms): 4,020 s on 32 vCPUs (AMD EPYC).", "a r²SCAN search for a saddle in VASP, with the guest's force constants and a descent to its ends (109 atoms): 3,911 s on 32 vCPUs (AMD EPYC).", "PBEsol single points in VASP, with and without spin, 2 runs (109 atoms): 2,199 to 2,279 s each on 16 vCPUs (AMD EPYC, Intel Xeon)."]}